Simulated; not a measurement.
{"formula": "PtAg3", "space_group": "Pm-3m", "property": "lattice thermal conductivity", "of": {"temperature_K": 600}, "method": {"name": "the phonons' Boltzmann equation with three-phonon, four-phonon and isotope scattering but none by electrons, and wave-like tunnelling between branches, on forces from r²SCAN", "program": "The DFT code, phono3py 4.13 and FourPhonon 1.3, with our own scripts for the force constants", "known_error": "In our tests near 300 K, some in PBEsol, crystals that were too anharmonic for this method or had imaginary modes came out at 0.3 to 4 times the measured value."}, "notes": ["In r²SCAN the crystal has no gap, or one of under 0.1 eV. Heat that electrons carry, which is most of a good metal's, is left out, and so is their scattering of phonons. In our test, InAs, InSb and black phosphorus, whose calculated gaps are under 0.1 eV, came within 13% of their measured conductivities. Cu, TiC and θ-TaN came within 15% of the lattice's part in published calculations that have that scattering, but W was 4 times as high. Al was about 2 to 3.5 times as high as published even without it. TiN, HfN, TaC and NbC, which were checked for their high values, were 4 to 9 times as high as published lattice parts.", "The supercells' electrons are smeared by 0.2 eV, which weakens any anomaly that comes from the Fermi surface.", "Wavevectors q are in the reciprocal axes of the conventional cell.", "The values leave out spin–orbit coupling."], "caution": "Some of these results are doubtful; see the notes after them.", "values": {"conductivity_W_per_m_K": null}, "structure": {"cell": {"a": 4.051}, "sites": [["Pt", "1a", 0, 0, 0], ["Ag", "3c", 0, 0.5, 0.5]], "relaxed_in": "r²SCAN", "starting_structure": "a calculated one from the Materials Project"}, "ground_state": {"method": "r²SCAN", "program": "dft", "energy_above_hull_meV_per_atom": 27, "magnetic_order": "none"}, "notes_on_the_results": {"notes": ["The conductivity isn't settled, since in displacements as large as thermal motion's at 600 K the cubic forces are 30.2% of the harmonic ones, and we trust force constants of the lattice at rest only up to 30%. Its phonons' widths are on average 6.2% of their frequencies. The fitted force constants give no imaginary phonon.", "The solution itself came to 1.67 W/(m K), as a mean over directions. That and the figures below may be far off, and count as no values. In our tests, crystals that were too anharmonic mostly came out at 0.4 to 0.9 times their measured conductivities, but CuI at 4 times. The force constants were fitted to the forces in 72 randomly displaced supercells, without the long-range forces of Born charges, which need a gap.", "The heat capacity is 2.47 MJ/(m³ K). In displacements as large as classical thermal motion's, the cubic forces are 30% of the harmonic ones. The strongest bonds set that figure, which says little of a loosely held atom. Over all the modes, most of which carry little heat, the phonons' widths are on average 6.2% of their frequencies. Four-phonon collisions make 21% of the scattering of those that carry the heat.", "Half of the heat is carried by phonons below 64 cm⁻¹, and nine tenths below 128, in a spectrum that reaches 185. Half is carried by free paths of over 2.5 nm, in modes that hold 5.4% of the heat capacity. Half is carried by phonons that are faster than 1.8 km/s, and half by those that live longer than 1.5 ps. These medians follow whichever modes still carry the heat, so more scattering can raise them.", "By frequency, in steps of 20 cm⁻¹ from zero, the shares of the heat are 11, 17, 17, 15, 13, 11, 9 and 4%, with 2% above 160. By branch, counted from the lowest at each wavevector, the first 6 carry 20, 17, 30, 3, 2 and 4%, and the other 6 together 23%.", "These are the 8 modes with the largest shares of the heat on this mesh of 3,375 wavevectors, each with its number of equivalent wavevectors, its frequency, speed and lifetime, and their joint share: branch 3 at q = (1/15, 0, 0), ×6, 19 cm⁻¹, 3.5 km/s, 32 ps, 5.5%; branch 3 at q = (1/15, 1/15, 0), ×12, 30 cm⁻¹, 3.8 km/s, 12 ps, 4.1%; branch 3 at q = (2/15, 1/15, 0), ×24, 46 cm⁻¹, 3.6 km/s, 5.3 ps, 2.6%; branch 3 at q = (2/15, 1/15, 1/15), ×24, 52 cm⁻¹, 3.6 km/s, 3.1 ps, 1.5%; branch 3 at q = (2/15, 0, 0), ×6, 38 cm⁻¹, 3.4 km/s, 12 ps, 1.4%; branch 3 at q = (1/15, 1/15, 1/15), ×8, 38 cm⁻¹, 3.9 km/s, 6.1 ps, 1.3%; branch 1 at q = (2/15, 1/15, 0), ×24, 19 cm⁻¹, 2.2 km/s, 7.2 ps, 1.3%; branch 3 at q = (1/5, 2/15, 1/15), ×48, 75 cm⁻¹, 3.0 km/s, 2.0 ps, 1.2%. The modes nearest Γ also stand for the longer waves that the mesh misses, so their shares, and those of the lowest frequencies, depend on the mesh. The four-phonon rates are sampled at random, so the lifetime and share of a mode that is scattered mostly that way can be far off.", "It would be 28% higher without four-phonon scattering, the same with one isotope of each element, and 2% lower by relaxation times, which treat every collision as resisting the flow. Tunnelling between modes gives 12% of it, or 0.20 W/(m K), which is left out of the shares of the heat above. Tunnelling isn't calculated again for any figure in grains, with one isotope or without four-phonon scattering. Our own correction for the longest sound waves, which phono3py's mesh samples poorly, gives 5% of the conductivity. In grains of 100 nm, whose walls scatter every phonon, it is 1.52 W/(m K), or 91% as much.", "At 600 K its phonons are strongly damped. Heat then also shifts their frequencies, which is left out, and can change the value by a third or more.", "A separate calculation of its harmonic spectrum, by frozen waves, found no imaginary mode at its own wavevectors.", "The remaining notes are on the crystal's structure and ground state.", "Learned potentials relaxed some other structures of this formula and put them higher, and DFT didn't calculate them, so one may still be lower."]}, "run_times": {"this_property": ["Drawing of randomly displaced supercells: 1 s on 4 vCPUs (Intel Xeon).", "r²SCAN single point, 74 runs: from 9 s (16 atoms, 75 k-points) to 1.8 min (32 atoms, 80 k-points) on 16 vCPUs, summing to 34 min.", "r²SCAN single point, 2 runs (16 atoms, 4×4×4 k-mesh): 33 to 34 s each on 4 vCPUs (AMD EPYC).", "phono3py and FourPhonon, phonon Boltzmann transport with three-phonon scattering and randomly sampled four-phonon processes, after a fit of force constants to given forces (4 atoms, 3,375 three-phonon q-points): 1.7 min on 16 vCPUs (AMD EPYC).", "Together these used 9.6 vCPU-hours."]}}